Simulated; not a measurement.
{"formula": "PbWO4", "space_group": "I4_1/a", "property": "the electronic and static permittivities, Born charges and optical vibrations at Γ", "method": {"name": "a repeat of the dielectric response, starting from the crystal as relaxed in r²SCAN", "program": "VASP 6.6.1", "run_in": "r²SCAN", "the_first_calculation_was_run_in": "r²SCAN", "as_run": ["VASP calculated the response to a field from finite fields, and the vibrations at Γ from displacements in r²SCAN, for the crystal as our DFT code relaxed it."], "by_quantity": ["birefringence: r²SCAN, of the electrons alone, at long wavelengths; in size", "refractive index: r²SCAN, of the electrons alone, at long wavelengths"], "the_first_calculation_in_general": "Perturbation theory gives the electronic permittivity and, except in most magnets, the Born charges. Where it can't take the ground state's functional, another stands in. Harmonic vibrations give the ions' part. Against measurements, r²SCAN's electronic permittivity was typically 5% off (HSE06's 2%), at worst 31% high or 66% low, and the top frequency 3%. Across 120 crystals, r²SCAN's static permittivity was typically 4% off below 20, and 21% above. Our DFT code gives the electrons' response and force constants. A repeat uses VASP. Our own scripts take slopes where runs give only forces or Berry phases, impose symmetry and sum rules, find the modes, and apply Gonze and Lee's formulas.", "caveats": ["VASP's response to a field is on a fixed k-mesh, and unlike our DFT code's has no test of its own error."]}, "notes": ["VASP calculated the response to a field from finite fields, and the vibrations at Γ from displacements in r²SCAN, for the crystal as our DFT code relaxed it.", "VASP's response to a field is on a fixed k-mesh, and unlike our DFT code's has no test of its own error. We set its finite fields up to 2.5 times as strong as those from which VASP warns of tunnelling."], "structure": {"origin_choice": 2, "cell": {"a": 5.482, "c": 12.029}, "sites": [["Pb", "4a", 0, 0.25, 0.125], ["W", "4b", 0, 0.25, 0.625], ["O", "16f", 0.1412, 0.0182, 0.7073]], "relaxed_in": "r²SCAN", "starting_structure": "a measured one from the Crystallography Open Database"}, "values": {"electronic_permittivity": 4.55, "static_permittivity": 22.9, "refractive_index": 2.134, "birefringence": 0.061, "lowest_optical_vibration_at_Γ_in_cm⁻¹": 59, "highest_vibration_at_Γ_without_the_longitudinal_shift_in_cm⁻¹": 927, "highest_vibration_at_Γ_with_the_longitudinal_shift_in_cm⁻¹": 927}, "notes_on_the_results": {"notes": ["Electronic permittivity ε∞, with the ions held: 4.64 in the plane of a and b and 4.38 along c, with a mean of 4.55. Well below the gap and above the vibrations, the mean gives a refractive index of 2.134, and the birefringence is 0.061, with the lower index for a field along c.", "Born charges in e, as means over directions: Pb +3.84, W +4.82, O −2.17 (principal values −4.00, −1.58 and −0.92).", "Static permittivity, with the ions free and the cell held: 21.8 in the plane of a and b and 25.0 along c, with a mean of 22.9. Of the 18.3 that the ions add to the mean, 8.93 comes from the vibration at 78 cm⁻¹ (kinetic energy 44% Pb, 31% W and 25% O) and 5.82 from that at 63 cm⁻¹ (54% Pb, 36% W and 10% O). The polar vibrations' mean frequency, weighted by what each adds and taken over inverse squares, is 78 cm⁻¹.", "Optical vibrations at Γ, without the longitudinal shift, run from 59 to 927 cm⁻¹, and number 33. The lowest one's kinetic energy is 80% W and 16% O, and the highest one's 100% O. With the field that a long polar wave brings, the polar vibrations reach 895 cm⁻¹ at most, so the highest frequency is still the 927 of one that isn't polar."]}, "run_times": {"this_calculation": ["VASP, r²SCAN finite-field permittivity and Born charges with their ground state (12 atoms, 5×5×5 k-mesh): 50 min on 32 vCPUs (AMD EPYC).", "VASP, r²SCAN forces in one displaced cell for Γ phonons, 14 runs (12 atoms, 75 k-points): 93 s to 3.5 min each on 16 vCPUs, summing to 36 min.", "Together these used 36 vCPU-hours."]}}